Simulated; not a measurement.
{"formula": "SrMnNiAs2", "space_group": "I-4m2", "property": "magnetic moments under pressure", "method": {"name": "r²SCAN, from cells of slightly less and more volume with the shape and atoms relaxed, at 0 K", "program": "dft", "known_error": "In our tests of r²SCAN on three strongly magnetic metals, the net moment's fall with pressure was within 12% of the measured one in two of them, but three times too small in YFe₂, and in 29 crystals whose d ln m/d ln V was 1 or more, another meta-GGA found no magnetic order in half, and typically differed by a factor of two in the rest."}, "notes": ["The remaining notes are on the crystal's structure and ground state.", "r²SCAN can give a metal moments that are too large, or that the real one lacks, and can choose the wrong order."], "caution": "The crystal's structure or ground state is in some doubt; see the notes after the results.", "structure": {"cell": {"a": 4.023, "c": 12.23}, "sites": [["Sr", "2a", 0, 0, 0], ["Mn", "2c", 0, 0.5, 0.25], ["Ni", "2d", 0, 0.5, 0.75], ["As", "4e", 0, 0, 0.3605]], "relaxed_in": "r²SCAN", "starting_structure": "a calculated one from the Open Quantum Materials Database"}, "values": {"log_moment_slope_with_log_volume": 0.93, "hydrostatic_bulk_modulus_GPa": 58.8}, "ground_state": {"method": "r²SCAN", "program": "dft", "energy_above_hull_meV_per_atom": 55, "magnetic_order": "ferrimagnetic", "kind_of_order_is_decided_in_this_method": false}, "notes_on_the_results": {"notes": ["With 2% less and more volume (steps of 0.02 in ln V), and the shape and atoms relaxed, in the same magnetic order, the pressure changes by +1.22 and −1.13 GPa, which is a bulk modulus of 58.8 GPa. Each 1% of volume changes a by 0.23% and c by 0.54%.", "The integral of the spin density's size, which is 0.94 μB per atom, changes by −1.88% when squeezed and by +1.83% when stretched, so d ln m/d ln V is 0.93. The net moment changes by +0.027 and −0.021 μB per formula unit.", "The remaining notes are on the crystal's structure and ground state.", "The magnetic order is undecided, since the lowest states are too close to rank with confidence."]}, "run_times": {"this_property": ["r²SCAN relaxation in a fixed cell, 7 runs (5 atoms, 864 k-points, spin-polarised): from 11 s (1 step) to 23 s (3 steps) on 16 vCPUs, summing to 1.8 min."]}}